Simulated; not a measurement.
{"formula": "BaLaCuSi3", "space_group": "Fmmm", "property": "relaxed structure and formation energy", "method": {"name": "r²SCAN", "program": "dft", "known_error": "On alloys and other crystals with few anions or none in our tests, it missed measured formation enthalpies by 0.05 eV per atom and volumes by 1.5% on average. Its competing phases and elements may have used any of our builds. Put on one zero, their energies agreed within 0.13 meV per atom in nine of ten, but about one magnetic run in fifty ended in another state."}, "notes": ["A learned potential took the relaxation's first steps, and DFT finished it. No distortion of lower symmetry was looked for, except any that an order of spins or orbitals brings, so the crystal may be unstable against one.", "The hull is built from a list of measured and predicted phases of these elements, in the same method. Most of those were relaxed by a learned potential and then loosely by DFT, which in a few left the potential's cell as it was.", "In our tests the cohesive energies of 22 transition metals missed by 0.4 eV per atom on average, and a compound carries its elements' errors in proportion.", "The states at the Fermi level are averaged over about 0.1 eV.", "A label such as Si1 counts that element's sites, in the structure's order.", "Our list of phases has no other structure of this formula, so none was compared."], "structure": {"cell": {"a": 8.187, "b": 9.371, "c": 14.485}, "sites": [["Ba", "8f", 0.25, 0.25, 0.25], ["La", "8h", 0, 0.2392, 0], ["Cu", "8i", 0, 0, 0.3346], ["Si", "8i", 0, 0, 0.1623], ["Si", "16n", 0.2444, 0, 0.4188]], "relaxed_in": "r²SCAN", "before_relaxation": {"source": "a calculated one from the Open Quantum Materials Database", "space_group": "Fmmm", "cell": {"a": 8.218, "b": 9.291, "c": 14.531}, "sites": [["Ba", "8f", 0.25, 0.25, 0.25], ["La", "8h", 0, 0.2396, 0], ["Cu", "8i", 0, 0, 0.3352], ["Si", "8i", 0, 0, 0.1621], ["Si", "16n", 0.2459, 0, 0.4191]]}}, "values": {"formation_energy_eV_per_atom": -0.612, "energy_above_hull_meV_per_atom": 43, "cohesive_energy_eV_per_atom": 4.59, "band_gap_eV": 0.0, "states_at_fermi_level_per_eV_per_atom": 0.51, "unenhanced_sommerfeld_coefficient_mJ_per_K2_per_mol_of_atoms": 1.21, "density_g_per_cm3": 5.07, "volume_Å3_per_atom": 23.15, "magnetic_order": "none", "dimensions_of_bonding": 3, "is_polar": false, "nearest_neighbours_Å": {"Cu–Si": 2.34, "Si–Si": 2.35, "La–Si": 3.25, "Ba–Cu": 3.34}, "neighbours": {"Ba": "4 Cu at 3.34 Å, 8 Si (4 at 3.36 and 4 at 3.39 Å) and 2 Ba at 4.09 Å", "La": "10 Si (2 at 3.25, 4 at 3.28 and 4 at 3.37 Å) and 2 Cu at 3.42 Å", "Cu": "3 Si (2 at 2.34 and 1 at 2.50 Å), 4 Ba at 3.34 Å and 2 La at 3.42 Å", "Si1": "2 Si at 2.40 Å, 1 Cu at 2.50 Å, 2 La at 3.25 Å and 4 Ba at 3.36 Å", "Si2": "1 Cu at 2.34 Å, 2 Si at 2.35 and 2.40 Å, 4 La (2 at 3.28 and 2 at 3.37 Å) and 2 Ba at 3.39 Å"}, "lowest_mixture_of_other_formulas": [{"formula": "Ba2CuSi3", "space_group": "Fddd", "share_of_atoms": 0.5, "formation_energy_eV_per_atom": -0.499, "structure_is_by_analogy": true}, {"formula": "La2CuSi3", "space_group": "Fmmm", "share_of_atoms": 0.5, "formation_energy_eV_per_atom": -0.811, "structure_is_from": "Alexandria"}], "energy_above_that_mixture_meV_per_atom": 43}, "notes_on_the_results": {"notes": ["The formation energy is relative to bcc Ba, double hcp La, fcc Cu and diamond Si.", "No lower state came from starting with parallel or opposed spins."]}, "run_times": {"relaxation_and_ground_state": ["The learned potential PET-MAD, first guess at the structure, which DFT may not use (12 atoms): 13 s on 4 vCPUs (AMD EPYC).", "r²SCAN single point, 7 runs (12 atoms): from 12 s (128 k-points, light settings) to 32 s (128 k-points, spin-polarised, light settings) on 4 vCPUs (AMD EPYC), summing to 2.5 min.", "r²SCAN single point, 5 runs: from 10 s (12 atoms, 360 k-points) to 20 s (24 atoms, 64 k-points, spin-polarised, light settings) on 16 vCPUs (AMD EPYC), summing to 79 s.", "r²SCAN relaxation (12 atoms, 144 k-points, 5 steps): 12 s on 16 vCPUs (AMD EPYC).", "r²SCAN single point with band energies (12 atoms, 189 k-points, bands at 136 k-points): 16 s on 16 vCPUs (AMD EPYC).", "Together these used 39 vCPU-minutes."]}}